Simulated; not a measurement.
{"film": "amorphous Ga–Zn oxide (Ga:Zn = 1:2)", "atoms_in_a_cell": {"Ga": 24, "Zn": 48, "O": 84}, "method": "Plane-wave PAW calculations in our DFT code, on periodic amorphous cells of about 72 metal atoms, which a learned potential quenched and r²SCAN relaxed. The other methods are single points there, and the nuclei are at rest. DD-PBE0 has 1/ε∞ of exact exchange, and HISS is a double range-separated hybrid. DD-RSH-CAM has Thomas and Fermi's range here, counting the d shells, which isn't fitted to ε(q) as the published method's is. In the gaps that share is 0.302 and that range 1.29 Å⁻¹, while for ε∞ DD-PBE0's share is 1.11 over r²SCAN's ε∞ of the cell. The structures are from the one k-point (¼, ¼, ¼), and the levels and masses from a 2×2×2 mesh that includes Γ. Permittivities are by perturbation theory, with the field on a shifted 2×2×2 mesh. The middle of the smooth cutoff is at 540 eV, or 510 in the hybrids and 570 in TASK, and the ageing's trials were at 330.", "film's_making": "The film is modelled by 7 cubic, periodic and stoichiometric cells of 156 atoms, with no surface and no hydrogen of their own. A learned potential cooled each from a melt, at 30 K/ps from 1,900 to 700 K, at no pressure. Most compositions were cooled more slowly, but those like this one then tend to crystallise. 1 more of this film's cells was dropped for beginning to crystallise. r²SCAN relaxed the cells to zero pressure, though a cube keeps a shear stress of about 1 GPa, and aged them: it put a vacancy (neutral, and +2) or a proton at each O, or a hydride beside each metal atom, relaxed, undid that and relaxed again, and kept any form that was over 0.04 eV lower with no O–O or metal–metal bond. A wider search can still find lower ones. A sputtered or ALD film isn't made so, and its structure may differ.", "definitions": "The gap is from the highest filled level to the lowest empty one. The former is a localised tail state, so it isn't a Tauc gap. An edge's zero is the electrostatic potential within 0.5 Å of the O nuclei, less the free atom's, as a mean. It depends on the PAW datasets, so only changes between films in one method mean anything. Those aren't band offsets, since the zero moves with O's neighbours, as a core level does. The mass is the mean of three at the conduction band's minimum, with no carriers. The ions' part is harmonic and at fixed strain, and one soft mode can raise it greatly, so a film's is its cells' median. A metal atom is bonded to each O within 2.65 Å for In, 2.4 for Ga and 2.5 for Zn. The number of atoms that a state is spread over is the inverse of the sum of their shares' squares. Bragg strength is the mean of the three largest |⟨exp(ik·r)⟩|², and crystal-like atoms are counted by Steinhardt's q₆, each for the more ordered of the cations and the anions. A cell that passed 0.35 or 25% was dropped.", "known_errors": "In one cell of InGaZnO₄, Γ alone gave gaps within 0.05 eV (1.1%) of this mesh's in r²SCAN, TASK, HSE06, PBE0, DD-RSH-CAM and G₀W₀, and finer meshes raised r²SCAN's ε∞ by 0.4%. G₀W₀'s gap there, at Γ, was 21% wider from HSE06 than from r²SCAN. Before any ageing, eight cells of InGaZnO₄ that were three times as large had mean gaps at Γ 11 ± 4% narrower in r²SCAN and 7 ± 2% in HSE06 than eight of this size (with standard errors). So the gap isn't converged in size, probably since a larger cell holds a deeper tail state. In r²SCAN those cells were 1.3 ± 0.8% denser, and their mean bonds 0.1 to 0.2% longer. For ten cells drawn at random across the films, r²SCAN in VASP (at 600 eV, with its own PAW datasets) gave gaps at Γ 1.2 to 2.7% narrower than our DFT code's, and pressures of 0.8 to 1.1 GPa, which our DFT code's stiffnesses turn into 0.8 to 1.2% more volume. With harder datasets, at 750 eV and Γ alone, one of them had −0.6 GPa.", "lab_check": "Against measured films, r²SCAN's densities of InGaZnO₄, In₂O₃ and Ga₂O₃ were 2.3% off and the peaks of six bond lengths 0.9% (root mean squares), within our bars of 5 and 2%. Ten measured gaps, of eight compositions from In:Ga:Zn 1:0:1 to Ga₂O₃, were compared with the nearest of ours. On average HSE06's were 21% too narrow, which misses our bar of 15%, r²SCAN's 56%, TASK's 25% and those of G₀W₀ on r²SCAN 6%, while HISS's were 8% too wide, DD-PBE0's 9% and DD-RSH-CAM's 34%. A measured gap is an extrapolated onset, which leaves out the tail states that set these. HSE06's changes with composition were off by 18% of the measured changes (0.14 eV), within our bar of 50%. With no bar set, for InGaZnO₄ and Ga₂O₃ the root of DD-PBE0's ε∞ was 3 to 5% under the refractive index at 620 to 980 nm, and that ε∞ with the ions' part was 1 and 10% over the static permittivity. The masses and edges weren't checked.", "cell": 7, "structure_in_r²SCAN": {"cube's_side_Å": 12.6194, "positions_Å": ["Ga 9.720 1.130 3.710", "Ga 9.944 0.585 0.312", "Ga 0.047 12.471 11.334", "Ga 0.722 7.844 8.077", "Ga 6.025 3.622 1.434", "Ga 0.721 4.710 9.368", "Ga 6.028 6.856 10.821", "Ga 5.169 9.728 1.389", "Ga 10.399 5.423 10.010", "Ga 11.999 2.186 2.072", "Ga 7.886 5.606 8.161", "Ga 0.727 6.614 4.786", "Ga 9.413 10.667 7.497", "Ga 3.123 4.493 1.649", "Ga 5.937 2.374 10.984", "Ga 2.504 10.824 0.393", "Ga 6.648 10.329 5.833", "Ga 9.203 2.491 10.269", "Ga 1.038 7.244 1.617", "Ga 8.032 5.345 3.404", "Ga 10.728 8.490 2.454", "Ga 1.784 10.324 5.810", "Ga 5.460 0.732 6.038", "Ga 7.219 8.685 8.457", "Zn 1.034 3.603 3.974", "Zn 1.588 12.601 3.033", "Zn 12.566 2.795 6.737", "Zn 11.827 3.073 11.855", "Zn 4.188 2.312 3.530", "Zn 3.819 12.534 10.820", "Zn 5.020 4.941 8.680", "Zn 7.660 4.854 11.576", "Zn 3.493 7.499 0.380", "Zn 2.772 4.205 6.296", "Zn 7.320 2.395 3.815", "Zn 10.537 8.587 9.720", "Zn 5.777 9.878 11.258", "Zn 10.677 3.947 4.484", "Zn 11.975 12.274 5.574", "Zn 10.883 0.646 8.348", "Zn 0.889 8.924 11.221", "Zn 8.027 8.559 3.703", "Zn 6.857 11.858 3.183", "Zn 11.407 5.190 2.194", "Zn 1.013 1.594 9.441", "Zn 2.264 1.038 5.466", "Zn 6.227 7.107 5.716", "Zn 3.438 8.338 3.871", "Zn 5.751 11.474 8.672", "Zn 3.966 2.292 8.301", "Zn 9.503 10.810 4.270", "Zn 3.126 6.840 9.873", "Zn 4.039 11.447 3.829", "Zn 7.966 0.823 8.403", "Zn 11.363 9.007 5.693", "Zn 7.655 7.700 0.912", "Zn 11.276 5.833 7.066", "Zn 8.402 10.414 1.000", "Zn 7.287 12.530 11.401", "Zn 0.912 9.778 3.122", "Zn 5.377 6.471 3.124", "Zn 2.848 9.643 8.638", "Zn 4.794 0.502 0.994", "Zn 3.337 4.007 11.186", "Zn 9.323 3.207 6.801", "Zn 11.871 10.328 0.310", "Zn 3.389 7.032 6.560", "Zn 6.132 3.958 5.988", "Zn 10.725 7.642 12.432", "Zn 12.440 10.902 8.271", "Zn 2.897 12.343 8.104", "Zn 2.010 1.670 0.304", "O 0.987 3.184 8.402", "O 6.764 5.393 4.789", "O 11.864 4.400 10.447", "O 6.179 9.938 7.555", "O 11.114 10.698 6.726", "O 1.966 5.850 5.905", "O 9.849 5.342 3.408", "O 2.797 3.615 3.204", "O 9.153 4.240 10.697", "O 6.301 8.451 10.027", "O 11.938 2.578 3.848", "O 9.170 2.560 4.843", "O 9.728 5.745 8.313", "O 6.253 0.526 7.693", "O 2.243 5.137 10.224", "O 11.898 9.824 2.106", "O 12.439 12.488 9.496", "O 1.215 12.117 4.957", "O 4.454 8.177 2.113", "O 7.207 7.146 7.396", "O 5.426 0.757 11.699", "O 11.597 9.095 11.477", "O 12.108 7.255 6.054", "O 1.088 10.951 11.798", "O 1.875 8.312 9.707", "O 7.606 4.033 7.260", "O 0.369 9.633 4.922", "O 11.089 4.039 6.399", "O 5.785 11.800 5.033", "O 4.731 3.291 9.931", "O 7.140 6.504 12.226", "O 2.158 8.538 7.059", "O 8.437 10.773 5.936", "O 11.949 3.724 1.046", "O 7.976 0.692 3.319", "O 6.738 9.430 0.447", "O 10.071 7.007 10.796", "O 0.074 5.284 3.706", "O 10.022 8.735 4.131", "O 3.325 10.004 4.841", "O 3.137 3.244 0.252", "O 10.315 1.415 1.910", "O 3.905 11.110 9.350", "O 3.343 0.623 3.802", "O 10.273 1.815 11.577", "O 7.505 3.828 2.500", "O 7.367 6.975 2.704", "O 2.920 1.106 9.479", "O 12.083 0.971 6.952", "O 9.342 12.129 8.567", "O 1.502 7.727 3.380", "O 0.054 6.173 8.483", "O 3.743 0.876 6.773", "O 8.128 10.392 2.923", "O 11.333 12.092 12.503", "O 5.227 11.418 2.173", "O 6.548 8.819 4.851", "O 4.431 6.966 4.847", "O 9.452 8.592 1.072", "O 10.656 12.286 4.208", "O 4.908 5.037 1.869", "O 6.707 11.187 10.276", "O 6.489 3.520 12.288", "O 9.012 9.193 8.565", "O 4.310 6.734 11.429", "O 4.452 3.817 7.137", "O 8.451 12.169 0.230", "O 12.063 9.036 8.618", "O 0.847 1.162 1.754", "O 2.200 10.878 2.210", "O 11.743 7.067 1.517", "O 1.621 2.823 5.675", "O 0.637 1.638 11.444", "O 7.537 1.651 10.284", "O 3.106 0.000 0.066", "O 9.576 2.165 8.492", "O 1.698 8.501 0.393", "O 4.155 6.582 8.260", "O 4.104 9.947 12.468", "O 2.260 5.990 1.096", "O 6.691 5.484 9.663", "O 5.727 2.263 4.999", "O 1.659 11.032 7.544", "O 5.373 2.003 2.018"], "greatest_shear_stress_from_being_held_cubic_GPa": 0.9}, "network_in_r²SCAN": {"percent_of_atoms_by_their_number_of_bonds": {"Ga": {"4": 96, "5": 4}, "Zn": {"3": 4, "4": 94, "5": 2}, "O": {"3": 57, "4": 43}}, "bonds'_quartiles_Å": {"Ga–O": [1.829, 1.85, 1.877], "Zn–O": [1.928, 1.974, 2.026]}, "percent_of_linked_polyhedra_that_share": {"a corner": 92, "an edge": 8, "a face": 0}, "radius_of_a_cell's_widest_void_to_the_nuclei_Å": 2.6, "Bragg_strength": 0.19, "percent_of_crystal-like_atoms": 2, "mean_Bader_charges_e": {"Ga": 1.94, "Zn": 1.31, "O": -1.3}}, "edge_states_in_HSE06": {"highest_filled": {"atoms_that_it_is_spread_over": 12, "percent_on": {"Ga": 1, "Zn": 16, "O": 83}}, "lowest_empty": {"atoms_that_it_is_spread_over": 146, "percent_on": {"Ga": 15, "Zn": 37, "O": 48}}}, "warnings_on_these_values": ["permittivities: soft_polar_mode"], "values": {"gap, in eV": {"r²SCAN": 1.58, "TASK": 2.64, "HSE06": 2.79, "HISS": 3.7, "DD-PBE0": 4.0, "DD-RSH-CAM": 4.79, "G₀W₀ on r²SCAN": 3.35}, "valence edge against a reference at the O atoms, in eV": {"r²SCAN": -10.02, "TASK": -10.49, "HSE06": -10.89, "HISS": -11.9, "DD-PBE0": -11.68, "DD-RSH-CAM": -12.49}, "conduction edge against a reference at the O atoms, in eV": {"r²SCAN": -8.44, "TASK": -7.85, "HSE06": -8.1, "HISS": -8.2, "DD-PBE0": -7.68, "DD-RSH-CAM": -7.71}, "electron's effective mass, in m₀": {"r²SCAN": 0.261, "TASK": 0.322, "HSE06": 0.293}, "optical permittivity ε∞": {"r²SCAN": 3.74, "DD-PBE0": 3.28}, "ions' part of the static permittivity": {"r²SCAN": 8.6}, "density, in g/cm³": {"r²SCAN": 5.09}, "mean Ga–O bond, in Å": {"r²SCAN": 1.862}, "mean Zn–O bond, in Å": {"r²SCAN": 1.987}, "mean number of bonds of Ga": {"r²SCAN": 4.04}, "mean number of bonds of Zn": {"r²SCAN": 3.98}, "mean number of bonds of O": {"r²SCAN": 3.43}}, "ageing_in_r²SCAN": {"trials": 427, "of_which_lowered_the_cell": 8, "lower_forms_taken": 4, "each_cell's_fall_in_energy_eV": [0.52], "like_trials_afterwards_at_random_sites": 24, "falls_of_over_0.04_eV_in_those": []}, "note_on_the_runs": "A run of the ageing, or of its test, holds dozens to hundreds of relaxations, of which only the longest gives the steps and atoms below. A figure in a warning there is one run's.", "run_times": ["anneals by molecular dynamics, and relaxations with a learned potential, and not DFT, 5 runs (156 atoms): 131 to 1,060 s each on one shared H100.", "r²SCAN relaxation of the atoms and the volume, in our DFT code (156 atoms): 49 s on 16 vCPUs (AMD EPYC).", "r²SCAN relaxations that age the cell, in our DFT code, 2 runs (155 atoms): 185 to 1,042 s each on one H200.", "r²SCAN relaxation of the atoms and the volume, in our DFT code (156 atoms): 13 s on one H200.", "permittivities by perturbation theory, in r²SCAN and then DD-PBE0, in our DFT code (156 atoms): 151 s on one H200.", "single points in r²SCAN, TASK, HSE06, HISS, DD-PBE0, DD-RSH-CAM, with the search for lower states, in our DFT code (156 atoms): 193 s on one H200.", "G₀W₀ on r²SCAN, in our DFT code (156 atoms): 34 s on one H200.", "effective masses by perturbation theory, in r²SCAN, TASK and HSE06, in our DFT code (156 atoms): 18 s on one H200.", "r²SCAN relaxations that test the cell's ageing, in our DFT code (155 atoms): 88 s on one H200."]}